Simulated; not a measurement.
{"formula": "Lu5Re2O12", "space_group": "C2/m", "property": "Bader charges", "method": {"name": "r²SCAN, with Bader's analysis of the density", "program": "our DFT code", "known_error": "In our tests on over 100 crystals, our DFT code's and VASP's mean charges of an element differed by 0.01 e in the median, and by about 0.3 e at most, in perchlorates, where our DFT code's match a calculation with all the electrons."}, "notes": ["Sites are numbered by element in the order of the structure's list, and are given only where an element's atoms differ by 0.05 e or more.", "A Bader charge is not an oxidation state: in a salt it's usually smaller, and in an alloy it also counts how the atoms share the space.", "Our own script averages the atoms' charges, and gives any maximum of the density on a bond between two like atoms of a non-metal or metalloid to those atoms.", "The values leave out spin–orbit coupling.", "The remaining notes are on the crystal's structure and ground state.", "The ground state's band edges weren't searched for again with spin–orbit coupling, so its gap with that may be too wide. The ground state's two gaps alone don't show whether spin–orbit coupling has inverted the bands.", "r²SCAN can choose the wrong magnetic order, or give one to a crystal that really has none."], "caution": "The crystal's structure or ground state is in some doubt; see the notes after the results.", "structure": {"cell": {"a": 12.159, "b": 5.562, "c": 7.366, "beta": 107.9}, "sites": [["Lu", "2a", 0, 0, 0], ["Lu", "4i", 0.3022, 0, 0.1402], ["Lu", "4i", 0.3143, 0, 0.6777], ["Re", "4h", 0, 0.2136, 0.5], ["O", "4i", 0.0028, 0, 0.2919], ["O", "4i", 0.4994, 0, 0.3193], ["O", "8j", 0.1531, 0.2524, 0.0719], ["O", "8j", 0.1669, 0.2543, 0.5873]], "relaxed_in": "r²SCAN", "starting_structure": "a calculated one from the Materials Project"}, "values": {"mean_charges_e": {"Lu": 2.22, "Re": 2.29, "O": -1.31}, "charges_of_unlike_sites_e": {"O1": -1.14, "O2": -1.27, "O3": -1.44, "O4": -1.28}, "mean_basin_volumes_Å3": {"Lu": 11.9, "Re": 10.1, "O": 13.1}}, "ground_state": {"method": "r²SCAN", "program": "our DFT code", "energy_above_hull_meV_per_atom": 0, "magnetic_order": "antiferromagnetic"}, "notes_on_the_results": {"notes": ["The remaining notes are on the crystal's structure and ground state.", "In r²SCAN, a gap as narrow as this crystal's is often half the real one, or less."]}, "run_times": {"this_property": ["Our DFT code, r²SCAN single point with Bader charges (38 atoms, 105 k-points, spin-polarised): 58 s on 16 vCPUs (AMD EPYC)."]}}